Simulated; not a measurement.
{"material": "amorphous Si₄₀Al₂₅Ge₂₂B₁₃ oxide", "nominal_atomic_percent": {"Al": 8.9, "B": 4.63, "Ge": 7.83, "O": 64.41, "Si": 14.23}, "how_its_cells_were_made": "The learned potential PET-MAD-S 1.6 cooled 6 melts of about 102 atoms (starting temperature 4100 to 4400 K) at 110 to 120 K/ps, with its pressure corrected to DFT's, to 45% of their starting temperature, and then to 300 K in a few ps. VASP, in r²SCAN+rVV10 without spin, then relaxed each glass's atoms and volume at 0 K. Springs kept the hot anions from pairing. So fast a quench leaves more disorder than a real glass has, and the composition may really crystallise or unmix.", "caution": "Some of these results are doubtful; see the notes after them.", "cells": 6, "density": {"method": "The volume that VASP's r²SCAN+rVV10 gave after the learned potential's quench.", "known_error": "It was 4% from the measured density (root mean square) in 45 oxide glasses and dense films.", "caution": "Some of these results are doubtful; see the notes after them.", "g_per_cm3": 2.68, "notes_on_the_results": {"caution": ["In cells 2 and 5, 8 to 8.5% of the volume lies over 2.2 Å from any atom, where another cell of this glass has 2%. Such holes can put the density, the conductivity and the dielectric constants far under a dense film's."]}}, "thermal_conductivity": {"method": "Calculated by the harmonic theory of Allen and Feldman, in r²SCAN+rVV10 without spin, by our plane-wave PAW DFT code. That relaxed each cell's atoms again at its volume, to 0.003 eV/Å, and found its force constants by perturbation theory, at 500 eV and Γ. They were interpolated to 4×4×4 wavevectors, with the long-ranged forces of the Born charges. A mode's diffusivity sums its couplings to the others by the heat flux, and we gave that sum's delta function a Gaussian's standard deviation of 1.4 to 1.5 meV, which is four spacings of the lower half of the modes. The modes have Bose–Einstein statistics, and the structure is frozen at every temperature. Anharmonicity, the long free paths of sound waves, any electrons' heat and a film's interfaces are left out.", "known_error": "It usually reads low, and it failed its check on films. For about 55 bulk oxide glasses at room temperature, it gave a median 0.8 of the measured value, and 0.65 to 1.1 for eight in ten. About a quarter of those were measured as diffusivities, which we multiplied by our own heat capacities. For 19 oxide and nitride films the median was 0.8 too, but that range was 0.5 to 1.6, and it predicted the changes between one laboratory's films no better than assuming none. In–Zn and In–Ga–Zn oxides read 0.45 to 0.75, and no oxide of Hf or Zr could be checked. Other temperatures are nearly unchecked, and the cold values can be much lower still, as Si₃N₄'s was at 100 K.", "numerical_tests": "In tests on three to fourteen oxide cells each, other k-points, a higher cutoff or HSE06 moved the value at 300 K by under 2%. Twice the atoms moved Al₂O₃'s by 2%, and SiO₂'s by −1 ± 8%. VASP's force constants, with our own sum, agreed within 3% in two cells.", "cautions": ["Some of these results are doubtful; see the notes after them."], "at_300_k_w_per_m_k": 0.721, "its_standard_error_over_the_cells": 0.01, "by_cell_at_300_k_w_per_m_k": {"1": 0.715, "2": 0.706, "3": 0.75, "4": 0.77, "5": 0.689, "6": 0.696}, "thermal_diffusivity_at_300_k_mm2_per_s": 0.398, "by_temperature_w_per_m_k": {"100 K": 0.393, "150 K": 0.525, "200 K": 0.613, "250 K": 0.675, "300 K": 0.721, "400 K": 0.783, "500 K": 0.821, "600 K": 0.846}, "notes_on_the_results": {"cautions": ["In cell 5, some interpolated modes away from Γ are imaginary, and are left out."]}}, "minimum_thermal_conductivity": {"method": "Cahill and Pohl's formula, for comparison, with the speeds of sound from Voigt's averages of VASP's r²SCAN+rVV10 elastic constants. For those a learned potential proposed how the ions follow a strain.", "known_error": "For about 75 oxides and nitrides, the value at 300 K was a median 1.0 times the measured one, and 0.7 to 1.6 for eight in ten. Such cells' Young's moduli average about a fifth under the measured ones, so the speeds are probably a tenth low.", "longitudinal_and_transverse_speeds_km_per_s": [5.2, 3.01], "at_300_k_w_per_m_k": 0.95, "at_high_temperature_w_per_m_k": 1.1}, "thermodynamics": {"method": "Our harmonic sums over the same r²SCAN+rVV10 modes of our DFT code, at constant volume.", "known_error": "They weren't checked against measurements. They leave out anharmonicity, expansion, the glass transition and the configurational entropy.", "heat_capacity_j_per_g_k": {"100 K": 0.256, "150 K": 0.392, "200 K": 0.505, "250 K": 0.599, "300 K": 0.677, "400 K": 0.794, "500 K": 0.872, "600 K": 0.925}, "vibrational_entropy_at_300_k_j_per_k_and_mole_of_atoms": 15.4, "zero_point_energy_mev_per_atom": 98.2}, "vibrations": {"method": "Our sums over the same harmonic r²SCAN+rVV10 modes and Allen–Feldman diffusivities of our DFT code, with the cells pooled. A participation ratio is 1 where all atoms share a mode's energy equally.", "known_error": "They weren't checked against measurements. In four cells of various glasses, VASP's wavenumbers agreed within about 5 cm⁻¹ (root mean square). So small a cell describes the lowest band poorly, and overstates a localised mode's participation ratio.", "columns": ["per cent of the modes", "their mean diffusivity in mm²/s", "per cent of the conductivity at 300 K", "their mean participation ratio at Γ", "per cent of the infrared intensity at Γ, by the Born charges of every cell"], "by_wavenumber_per_cm": {"0 to 100": [7.0, 0.779, 22.0, 0.43, 0.2], "100 to 200": [13.0, 0.592, 29.8, 0.45, 0.9], "200 to 300": [13.7, 0.429, 21.2, 0.43, 3.6], "300 to 400": [12.0, 0.308, 11.9, 0.41, 5.5], "400 to 500": [9.1, 0.219, 5.6, 0.35, 6.2], "500 to 600": [7.3, 0.184, 3.1, 0.3, 5.3], "600 to 700": [8.0, 0.184, 2.8, 0.25, 6.5], "700 to 800": [7.0, 0.153, 1.6, 0.22, 8.8], "800 to 900": [4.2, 0.094, 0.5, 0.1, 8.1], "900 to 1000": [5.1, 0.1, 0.4, 0.09, 14.3], "1000 to 1100": [6.0, 0.159, 0.6, 0.13, 17.0], "1100 to 1200": [4.2, 0.177, 0.4, 0.1, 9.7], "1200 to 1300": [1.5, 0.09, 0.1, 0.04, 4.2], "1300 to 1400": [0.7, 0.077, 0.0, 0.04, 3.2], "1400 to 1500": [0.7, 0.077, 0.0, 0.03, 3.0], "1500 to 1600": [0.3, 0.055, 0.0, 0.03, 1.9], "1600 to 1700": [0.1, 0.087, 0.0, 0.02, 0.8], "2000 to 2100": [0.1, 0.028, 0.0, 0.02, 0.4]}}, "dielectric_response": {"method": "Perturbation theory in r²SCAN+rVV10 by our DFT code, on a shifted 2×2×2 mesh, with the ions' part from the harmonic modes at Γ. One soft mode can dominate that part in a cell, so these are medians over every cell.", "known_error": "These weren't themselves checked against measurements. In 356 oxide cells both constants were a median 2% above those of a method in VASP, whose static constant erred by about 25% against measured oxides. That one was 1.6 to 1.8 times too high for five of nine films with much La or Zr, and only 0.4 to 0.6 of the four highest measured constants, those of Nb₂O₅, SrTa₂O₆, LaLuO₃ and a bismuth borate.", "electronic_dielectric_constant": 2.37, "static_dielectric_constant": 5.0, "mean_born_charges_e": {"Al": 2.7, "B": 2.19, "Ge": 3.22, "O": -1.63, "Si": 3.2}}, "notes_on_the_results": {"caution": ["In these cells, as last relaxed in r²SCAN+rVV10 by our DFT code, boron has only two neighbours within 2 Å at 2 of 29 sites. The learned potential's fast quench often leaves such atoms, which a real glass needn't have. In r²SCAN+rVV10, cells with them typically have a harmonic mode at 1,800 to 2,100 cm⁻¹, which cells without them lack."]}, "run_times": ["r²SCAN+rVV10 relaxation, perturbation theory with a field and Allen–Feldman sums in our DFT code, 6 runs (101 to 104 atoms): 476 to 654 s each on 16 vCPUs (AMD EPYC)."]}